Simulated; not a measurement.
{"formula": "In4Ga4Sn", "space_group": "I4/mmm", "property": "electric field gradients and quadrupole couplings", "method": {"name": "r²SCAN", "program": "dft", "known_error": "In our tests on 74 crystals, 83 quadrupole couplings of various elements lay typically 10% from the measured ones, and within 25% four times in five, though small ones can be far off."}, "notes": ["The gradients are for atoms at rest. Vzz is the tensor's principal value of largest size. A coupling is the size of eQVzz/h, for the isotope's tabulated quadrupole moment Q (Stone, IAEA, INDC(NDS)-0833, 2021).", "Spin–orbit coupling is left out, which can move the gradients at and beside In and Sn. In our tests it moved some heavy elements' by next to nothing, and Bi's in Bi₂Se₃ by over half.", "The remaining notes are on the crystal's structure and ground state.", "r²SCAN puts grey tin, the reference for Sn, about 0.1 eV per atom too far below white tin, the metal (against the real difference in Mehl et al., arXiv:2010.07168). So a metal's formation energy can be about 0.1 eV too high for each Sn atom, as our fit to measured intermetallics also finds, with a wide scatter. That changes its energy above the hull only where elemental Sn is a competing phase."], "caution": "Some of these results are doubtful; see the notes after them.", "values": {"sites": {"In": {"Vzz_1e21_V_per_m2": 4.54, "asymmetry": 0.07, "isotope": "115In", "quadrupole_coupling_size_MHz": 84.7, "highest_NQR_line_MHz": 14.1}, "Ga": {"Vzz_1e21_V_per_m2": 3.69, "asymmetry": 0.09, "Vzz_axis": "along c", "isotope": "69Ga", "quadrupole_coupling_size_MHz": 15.3, "highest_NQR_line_MHz": 7.65}, "Sn": {"Vzz_1e21_V_per_m2": null}}}, "structure": {"cell": {"a": 9.044, "c": 5.025}, "sites": [["In", "8h", 0.3272, 0.3272, 0], ["Ga", "8i", 0.3484, 0, 0], ["Sn", "2a", 0, 0, 0]], "relaxed_in": "r²SCAN", "starting_structure": "a calculated one from the Alexandria database"}, "ground_state": {"method": "r²SCAN", "program": "dft", "energy_above_hull_meV_per_atom": 116, "magnetic_order": "none"}, "notes_on_the_results": {"notes": ["In 10²¹ V/m², Vzz comes out as +2.51 (asymmetry 0.00) at Sn. That isn't given as a value, since it changes much with the k-points.", "By Löwdin's projections, Ga's p orbital along the axis of Vzz holds 0.52 electrons, and the two across it 0.62 each on average. These counts move charge from anions to cations, so they compare only between sites with like neighbours, and to about 0.03 electron. In our tests an imbalance of under 0.2 electron followed the gradient poorly.", "At In, a coarser mesh of k-points may change the gradient by up to a quarter, or by 0.04 × 10²¹ V/m² where it is small."]}, "run_times": {"this_property": ["r²SCAN single point with electric field gradients (9 atoms, 2,048 k-points): 15 s on 16 vCPUs (AMD EPYC).", "r²SCAN single point with electric field gradients (9 atoms, 1,029 k-points): 25 s on 4 vCPUs (AMD EPYC).", "r²SCAN single point (9 atoms, 500 k-points): 25 s on 4 vCPUs (AMD EPYC).", "Together these used 7.3 vCPU-minutes."]}}